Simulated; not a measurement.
{"film": "W", "face": "W(110)", "precursor": "WCl5", "co_reactants": ["CH3CH(CH3)OH"], "about": "A calculated cycle of thermal atomic layer deposition (ALD), in growth on one face of the film itself, so it says nothing of nucleation on another material. Its values are calculated, and use a measurement only where they say so. The precursor and the process may never have been tried, and volatility wasn't calculated. * marks an adsorbed species, (g) a gas and (s) a solid. Formulas show which atoms are joined, and no multiple bonds.", "caveat": "In rev-vdW-DF2's tests of this slab with Cl, CO and an adatom, a finer k-mesh than the energies' moved an energy of adsorption by up to 0.04 eV (2.1%), a wider cell (where the site was the same) by 0.010 eV (0.5%), and more held layers by 0.02 eV (0.8%), where the percentages are of those energies' mean size.", "series": ["Thermal ALD on W(110) with CH3CH(CH3)OH, in which the metal's precursor changes", "Thermal ALD on W(110) from WCl5, in which the co-reactant changes", "Thermal ALD from WCl5 and CH3CH(CH3)OH, in which the film or its face changes"], "conditions": "WCl5 at 10 Pa for 2 s, then CH3CH(CH3)OH at 100 Pa for 10 s, each followed by 5 s in vacuum.", "method": {"slab": "The slab was cut from the crystal at rev-vdW-DF2's lattice (a = 3.172 Å), and is 6.7 Å thick, with its lowest 50% of atoms held.", "dft": "Plane-wave PAW DFT in our DFT code. Each adsorbed fragment and each step was calculated alone on a slab about 11 to 14 Å wide. Learned potentials proposed poses and paths, and rev-vdW-DF2 gave the structures and the adsorbates' harmonic vibrations. r²SCAN+rVV10, optB88-vdW and RPBE are single points on those. optB88-vdW is close kin to rev-vdW-DF2, so their agreement shows little. RPBE has no dispersion, and can leave a molecule unbound on those structures, which acts as a false barrier to its landing, so its kinetics means little for bulky precursors.", "network": "The steps were listed by rule: the loss of each ligand, the scissions of small fragments, chosen transfers of H and of ligands, and the ways to volatile products. A step outside that list may be faster. A metal complex or silane that any of our cycles doses is taken only in the pose in which it lands, even where a step makes it on the face. Some have a form that is lower by 0.2 to about 2 eV, so such a step can be far too slow. A larger ligand breaks down only by the one or two routes that a rough search with the learned potential PET-MAD found easiest, and takes H in one order. That choice matters: for one Ru precursor, adding other cycles' carbon fragments cut the growth 7 to 600 times, and the precursor's own deposition thousands of times.", "rates": "Harmonic transition-state theory, on the adsorbates' own modes less a saddle's lowest, with those under 50 cm⁻¹ raised to that, and ideal gases with their full entropy. There's no tunnelling, and equivalent paths count once. Diffusion and a molecule's landing in its adsorbed state are assumed to have no barrier. An atom joins or leaves a solid, with no barrier, as a bare adatom. On a flat face a lone one usually lies well above the solid, so the last ligand may leave more easily at a real step or island. A metal atom can also do so with one of the face's O, as at a kink, and in a further run with one halogen. Either can give etching, which may or may not be real. Where DFT's layers of a compound film's own elements, or of Al or Zn, gather into islands, atoms also pass straight between those and the solids, which can speed etching as well as growth, though a step's values are a lone adatom's. Other atoms first have to leave theirs.", "simulation": "Our own mean-field rate equations, with 15 sites a nm² and nothing fitted to measurements, ran from the clean face for up to 100 cycles. Residues can go on building up for thousands, so even a growth that isn't marked as still changing may later fall, or stop. By-products never return, one with a metal, Si or B but no C or H leaves no faster than its vapour pressure in that functional allows (where it isn't also a reactant, and the calculated solids and 100 Pa of O2 can make it up; RPBE's is often many powers of ten above the others', and can give false etching), and the face keeps its structure. In a cycle, residues stay on top and block the face, and a solid that their chemical potentials favour is only noted. The precursor was also run by itself, on the steps that all its cycles on this face share, and once more with its metal's carbides, nitrides, oxides and phosphides free to grow and one atomic layer of the film within reach. Any carbon of its own can also become graphite, with no barrier, in a third such run, and in no other. In those three its own O, and its N except on a nitride, are crowded as its other fragments are. No other solid has a surface of its own, so the model can miss the growth of an oxide that ends a real window. The cycles ended sooner only where they repeated exactly, or were very slow to integrate. Any others are marked as still changing if their deposit varied by over 5% plus 0.005 atoms a nm² in the last 30, unless they swing. A swing's mean can depend on the time steps. Bare foreign adatoms that are under 1e-20 a site name no solid, unless the face also holds islands of them, or bare carbon chains.", "crowding": "A fragment's binding weakens as in DFT's layers of it, or of one with the same two or more atoms other than H, and steeply beyond the densest, which a small cell can make too sharp for a large ligand. Any other, and NH3, is raised by the layer's spreading pressure times its van der Waals footprint, and if it's volatile by at most its binding. Any attraction in DFT's layers is left out, unless single atoms gather into islands. A gas with a calculated vapour pressure counts as volatile above 1e-4 Pa, a sharp switch that can itself start or stop the growth. Only this cycle's own layers lend their curves, so another cycle on this face may crowd the same fragment differently. A molecule that may lie on top of the layer takes almost no room, so one that evaporates slowly can pile up past a layer. A metal complex's saddle is raised as its reactants are, and any other by the mean of its two sides. There are no hydrogen bonds between unlike species, so NH3 and H2O are hindered too much. In 5678 of our rev-vdW-DF2 calculations of a fragment or a saddle in a layer of another, made after this rule was chosen, the mean rise was 0.52 eV, and 0.80 eV by this rule, whose mean error was 0.50 eV (77% of the rises' mean size). 40% of those layers were of O, CO, Cl or F, and 75% on pure metals. A full layer can jam, since a step's products need their whole size in it, which can give a false lack of growth. Growth can be very sensitive to those sizes: making one residue 7% smaller cut one cycle's a hundredfold, and giving fragments that differ only in H their own sizes, in place of one, moved some onsets by over 200 K, in several functionals alike. The model also assumes that H crowds only H, that bare metal atoms crowd only each other, that a co-reactant's own O, N, halogen, Si, B, Al or Zn species crowd only each other (but for O beside a halide or oxide precursor), and that all the rest crowd each other. In DFT's layers those groups do crowd each other. The assumption stands in for a real layer's defects and for reactions on top of it, so the groups' amounts can add up to more than a real face holds. One further run has a single group. Where a layer was calculated in two cells, and its lone fragment binds more strongly in the wider one than in the narrower, that gain is left out, as is any smaller repulsion."}, "checks_against_measurements": ["This model missed our pass mark against published processes (70% of each outcome right, and temperatures within 50 K, better than guessing their median and 75% in order). So did an earlier version, whose cases guided its changes. It ran at its own doses, on flat faces, and is fitted to no case, but wasn't built blind to any. Growth counted, self-limited or not, at any temperature that the paper tried, unless one foreign solid stayed favoured. The figures are rev-vdW-DF2's. Its new cases are too few for a pass. Of 6 processes that grew the metal, it grew it in 3, but all of those are just old cases with one more dose. In 6 that grew an oxide or a nitride, it grew no metal, but nothing else either. For 7 precursors, its temperatures of decomposition were a mean 219 K from the published ones (42% of the absolute temperature; +162 K with its sign), or 120 K (23%; +40 K) if their carbon can become graphite, against 85 K for guessing their median. Many of the published ones are only upper bounds, and one is disputed. On the old cases, which are no test of the changes, it grew the metal in 19 of the 24 that did (RPBE in 4, and rev-vdW-DF2 in 2 if every adsorbate crowds every other), and wrongly in 3 of the 11 that didn't. It was off by 78 K (16%; +58 K) in 18 lowest reported temperatures of growth, against 47 K for guessing, and by 267 K (50%; +255 K) in 8 of decomposition, or 126 K (24%; +37 K) with graphite, against 86 K. Temperatures outside 50 to 650 °C count as those ends, and without graphite 9 of the 15 precursors didn't decompose below 650 °C. Most of the processes that grew the metal burn the ligands of Ru, Rh or Ir, and none confirms the model's growth from a chloride, or of a silicide or an aluminide.", "The model also missed our pass mark on published processes for Co, Cu, Ni, Pt, W and four nitrides, with no silicide or aluminide among them. They were listed beforehand, but the model was then changed after runs on closely related cycles, and a few weren't calculated. In rev-vdW-DF2 it grew the metal in 13 of 15 that did (7 if every adsorbate crowds every other, and 4 in RPBE), though two of those were only a Cu precursor's own decomposition. The count stayed at 13 until more of nitrogen's steps were added, which made it 14, but that came after these results had been seen, so the gain is no test. It grew the metal in just 2 of 12 more that had been set aside as poorer tests. It grew a conducting nitride in 2 of 10 that did, and only from 450 °C. Of 28 that gave an oxide, another nitride or nothing, it wrongly grew the conductor in 11 (4 with that crowding), and nothing in 14. With O₂ or O₃ as the only co-reactant, all 12 processes of Co, Cu, Ni and W really gave oxides, but it gave the metal in 7. It was off by a mean 122 K (23% of the absolute temperature; +89 K with its sign) in 11 lowest reported temperatures of growth, most of all on the nitrides, against 79 K for guessing their median. In 11 temperatures of decomposition, many only bounds and none on Cu or Ni, it was off by 264 K (51%; +264 K), or 135 K (26%; +84 K) with graphite, against 66 K. Those figures count as 650 °C the 2 that didn't grow below that, and the 7 that didn't decompose (1 with graphite).", "Against the tabulated enthalpies of 26 whole reactions of 12 precursors (halides, carbonyls and RuO₄), for each molecule of precursor, the mean absolute error was 1.57 eV (47% of the mean size) in rev-vdW-DF2, 1.59 (47%) in r²SCAN+rVV10, 1.94 (57%) in optB88-vdW and 1.76 (52%) in RPBE. Every one was too far uphill in every method, so the methods' spread doesn't show this error. VASP repeated three of them in all but RPBE, and was a further 0.05 to 0.36 eV uphill (2% to 13% of the error). In rev-vdW-DF2, 93 differences between them of over 0.3 eV (5.1 on average) were 15% off, and 95% had the right sign. So rev-vdW-DF2 missed our pass mark (0.5 eV and 15%). For 3 that burn two precursors' ligands, the mean absolute error was 5.53 eV (8.9% of the mean size) in rev-vdW-DF2, 4.46 (7.1%) in r²SCAN+rVV10, 5.67 (9.1%) in optB88-vdW and 4.88 (7.8%) in RPBE. So rev-vdW-DF2 missed our pass mark (the same).", "Against 15 barriers of small molecules on Ru, Rh, Ir and NiAl, derived from measurements (three are those of functionals that match molecular beams, one of them RPBE), the mean absolute error was 0.41 eV (46% of the mean size) in rev-vdW-DF2, 0.50 (55%) in r²SCAN+rVV10, 0.35 (39%) in optB88-vdW and 0.16 (18%) in RPBE. On average rev-vdW-DF2 put the 7 from the gas 0.56 eV (77%) too low, the 5 splittings on the surface 0.29 eV (31%) too low and the 3 recombinations 0.28 eV (22%) too high. In rev-vdW-DF2, 29 differences between them of over 0.2 eV (0.87 on average) were 58% off, and 86% had the right sign. So rev-vdW-DF2 missed our pass mark (0.2 eV and 25%, with differences under 50% off and 85% right in sign). RPBE met it. Trends between faces are barely tested. No measured case had a halogen, a precursor or a large ligand, or was on Mo or a silicide.", "Against 9 binding energies of H, O and small molecules on Ru, Rh and Ir, derived from measurements, the mean absolute error was 0.33 eV (29% of the mean size) in rev-vdW-DF2, 0.49 (43%) in r²SCAN+rVV10, 0.33 (29%) in optB88-vdW and 0.29 (25%) in RPBE. In rev-vdW-DF2, all of them were too strong. RPBE's error is mostly that of NH₃ and two alkanes, which it binds too weakly or not at all. In rev-vdW-DF2, 7 differences between them of over 0.2 eV (0.61 on average) were 25% off, and 100% had the right sign. So rev-vdW-DF2 missed our pass mark (0.2 eV and 25%, with differences under 50% off and 85% right in sign). Trends between faces are barely tested. No measured case had a halogen, a precursor or a large ligand, or was on Mo or a compound."], "this_network": {"fragments": 63, "steps": {"with a saddle": 88, "with no saddle on their lowest proposed path": 3, "with an estimated top": 4, "dropped, since a fragment of theirs falls apart by itself": 1}, "layers": 11}, "how_steps_are_given": "Each functional's list is the reaction energy and the barrier (electronic, in eV), and log10 of the rate constant per second at 200, 300 and 400 °C. All are for the bare face, and count from reactants that lie apart, so crowding changes them. A rate is the constant times each reactant's coverage, and a landing's is for one site at its dose's pressure. The bonds and the prefactor are rev-vdW-DF2's, and the prefactor goes with the electronic barrier at 300 °C. The lists of fastest steps rank only scissions, chosen transfers and desorption, and not additions or most other reverse steps, which may be faster.", "cycle": {"simulation": "rev-vdW-DF2's at 400 °C", "outcome": "no growth of W", "route": "A closed route for one unit of film, which doesn't run at any useful rate. It's pieced together from the commonest steps in any of that simulation's cycles, with a preference for taking up a co-reactant and for ordinary by-products.", "net": {"reaction": "WCl5(g) + 5/2 CH3CH(CH3)OH(g) → W(s) + 5/2 CH3C(CH3)O(g) + 5 HCl(g)", "electronic energy, and free energy at 200, 300 and 400 °C with each gas at 1 bar, in eV": {"rev-vdW-DF2": [2.54, -0.82, -1.39, -1.97], "r²SCAN+rVV10": [2.9, -0.46, -1.03, -1.61], "optB88-vdW": [2.8, -0.56, -1.13, -1.71], "RPBE": [2.01, -1.35, -1.92, -2.5]}, "agreement": "The functionals agree on the sign at 300 °C, where they differ by up to 0.89 eV, or 65% of its mean size.", "by_other_methods": {"about": "Enthalpy at 298 K, partly from measurement. The gases and the solid's free atoms are in each method, in Gaussians, with rev-vdW-DF2's vibrations. The atoms condense by their elements' measured enthalpies of sublimation (CRC Handbook, 2000), and a compound forms from its elements in rev-vdW-DF2. It has no spin–orbit coupling, whose lowering of a heavy atom would put deposition further downhill. No rate or simulation uses it. Against the tabulated enthalpies of 12 reductions of gaseous halides and oxides by H₂, the mean absolute error was 0.46 eV (20% of the mean size) in ωB97M-V, 0.55 (23%) in ωB97M(2) and 0.35 (15%) in CCSD(T). So ωB97M-V missed our pass mark (0.5 eV and 15%). On the 26 reactions by which the slabs' methods were checked, the mean absolute error was 0.72 eV (21% of the mean size) in ωB97M-V, 0.85 (25%) in ωB97M(2) and 0.32 (9.4%) in CCSD(T). On the 3 that burn ligands, the mean absolute error was 1.68 eV (2.7% of the mean size) in ωB97M-V, 1.68 (2.7%) in ωB97M(2) and 0.32 (2.1%) in CCSD(T) (on the 1 that gave a value). No scored case had Rh or Ir.", "enthalpy_at_25_°C_eV": {"CCSD(T)": 1.42, "ωB97M-V": 1.26, "ωB97M(2)": 1.77}}}, "doses": [{"dose": "WCl5", "sum": "WCl5(g) → W(s) + 5 Cl*", "steps": [{"step": "WCl5(g) → WCl5*", "rev-vdW-DF2": [-5.7, 0.0, 3.6, 3.6, 3.6], "r²SCAN+rVV10": [-6.14, 0.0, 3.6, 3.6, 3.6], "optB88-vdW": [-5.54, 0.0, 3.6, 3.6, 3.6], "RPBE": [-3.6, 0.0, 3.6, 3.6, 3.6]}, {"step": "WCl5* → WCl4* + Cl*, with no saddle by assumption", "note": "Many starts of WCl5* fell apart as they relaxed on the learned potential PET-MAD, so the simulation lets it split and rejoin with no saddle, beside any path that has one. DFT didn't test that.", "reaction_energy_eV": {"rev-vdW-DF2": -0.87, "r²SCAN+rVV10": -0.96, "optB88-vdW": -0.84, "RPBE": -0.74}}, {"step": "WCl4* → WCl3* + Cl*", "note": "In DFT further bonds parted beyond its top.", "rev-vdW-DF2": [-0.52, 0.02, 12.6, 12.6, 12.6], "r²SCAN+rVV10": [-0.58, 0.0, 12.8, 12.8, 12.8], "optB88-vdW": [-0.53, 0.03, 12.5, 12.5, 12.6], "RPBE": [-0.84, 0.07, 12.1, 12.2, 12.3], "bonds_at_the_saddle": "W–Cl 2.79 Å", "log10_prefactor": 12.8}, {"step": "WCl3* → WCl2* + Cl*", "rev-vdW-DF2": [-0.89, 0.41, 8.5, 9.3, 9.8], "r²SCAN+rVV10": [-1.0, 0.43, 8.3, 9.1, 9.6], "optB88-vdW": [-0.84, 0.41, 8.5, 9.3, 9.8], "RPBE": [-0.68, 0.56, 6.9, 7.9, 8.6], "bonds_at_the_saddle": "W–Cl 2.46 Å", "log10_prefactor": 12.8}, {"step": "WCl2* → WCl* + Cl*", "rev-vdW-DF2": [0.08, 0.74, 5.3, 6.7, 7.7], "r²SCAN+rVV10": [-0.05, 0.8, 4.7, 6.2, 7.3], "optB88-vdW": [0.09, 0.75, 5.3, 6.7, 7.7], "RPBE": [-0.1, 0.79, 4.8, 6.3, 7.3], "bonds_at_the_saddle": "W–Cl 3.09 Å", "log10_prefactor": 13.2}, {"step": "WCl* → W* + Cl*", "rev-vdW-DF2": [-0.03, 0.47, 7.5, 8.4, 9.0], "r²SCAN+rVV10": [-0.03, 0.55, 6.6, 7.6, 8.3], "optB88-vdW": [0.03, 0.49, 7.3, 8.2, 8.8], "RPBE": [0.32, 0.77, 4.3, 5.7, 6.7], "bonds_at_the_saddle": "W–Cl 2.92 Å", "log10_prefactor": 12.5}, {"step": "W* → W(s)", "reaction_energy_eV": {"rev-vdW-DF2": -1.3, "r²SCAN+rVV10": -1.36, "optB88-vdW": -1.22, "RPBE": -1.2}}]}, {"dose": "CH3CH(CH3)OH", "sum": "5/2 CH3CH(CH3)OH(g) + 5 Cl* → 5/2 CH3C(CH3)O(g) + 5 HCl(g)", "steps": [{"step": "CH3CH(CH3)OH(g) → CH3CH(CH3)OH*", "times": "5/2", "rev-vdW-DF2": [-1.04, 0.0, 5.0, 5.0, 4.9], "r²SCAN+rVV10": [-1.21, 0.0, 5.0, 5.0, 4.9], "optB88-vdW": [-1.09, 0.0, 5.0, 5.0, 4.9], "RPBE": [-0.25, 0.0, 3.5, 3.3, 3.1]}, {"step": "CH3CH(CH3)OH* → CH3CH(CH3)O* + H*", "times": "5/2", "rev-vdW-DF2": [-1.53, 0.29, 11.2, 11.5, 11.6], "r²SCAN+rVV10": [-1.74, 0.27, 11.4, 11.6, 11.8], "optB88-vdW": [-1.51, 0.33, 10.7, 11.1, 11.3], "RPBE": [-1.19, 0.45, 10.0, 10.4], "bonds_at_the_saddle": "O–H 1.20 Å", "log10_prefactor": 14.0}, {"step": "CH3CH(CH3)O* → CH3C(CH3)O* + H*", "times": "5/2", "rev-vdW-DF2": [-0.12, 0.83, 5.5, 6.8, 7.7], "r²SCAN+rVV10": [-0.24, 0.82, 5.6, 6.9, 7.8], "optB88-vdW": [-0.04, 0.94, 4.4, 5.8, 6.9], "RPBE": [0.04, 0.98, 3.9, 5.5, 6.6], "bonds_at_the_saddle": "C–H 1.56 Å", "log10_prefactor": 14.1}, {"step": "CH3C(CH3)O* → CH3C(CH3)O(g)", "times": "5/2", "rev-vdW-DF2": [1.96, 1.96, -2.2, 1.3, 3.8], "r²SCAN+rVV10": [2.25, 2.25, -5.3, -1.2, 1.6], "optB88-vdW": [1.97, 1.97, -2.3, 1.3, 3.8], "RPBE": [0.73, 0.73, 10.9, 12.1, 13.0], "log10_prefactor": 18.6}, {"step": "Cl* + H* → HCl*", "times": "5", "rev-vdW-DF2": [2.37, 2.38, -10.8, -6.2, -2.9], "r²SCAN+rVV10": [2.64, 2.66, -13.6, -8.5, -4.9], "optB88-vdW": [2.33, -10.2, -5.7, -2.5], "RPBE": [2.18, 2.19, -8.7, -4.5, -1.5], "bonds_at_the_saddle": "Cl–H 1.32 Å", "log10_prefactor": 14.8}, {"step": "HCl* → HCl(g)", "times": "5", "rev-vdW-DF2": [0.34, 0.34, 10.9, 11.4, 11.7], "r²SCAN+rVV10": [0.43, 0.43, 10.0, 10.6, 11.1], "optB88-vdW": [0.35, 0.35, 10.8, 11.3, 11.6], "RPBE": [-0.07, 0.0, 13.0, 13.1, 13.1], "log10_prefactor": 14.4}]}]}, "competing_reactions": {"fastest_steps_of_each_reactant_and_ligand": {"WCl5*": [{"step": "WCl5* → WCl4* + Cl*, with no saddle by assumption", "values": "as above"}, {"step": "WCl5* → WCl4* + Cl*", "rev-vdW-DF2": [-0.87, 0.1, 11.7, 11.9, 12.0], "r²SCAN+rVV10": [-0.96, 0.07, 12.1, 12.2, 12.3], "optB88-vdW": [-0.84, 0.11, 11.6, 11.8, 12.0], "RPBE": [-0.74, 0.13, 11.4, 11.6, 11.8], "bonds_at_the_saddle": "W–Cl 2.78 Å", "log10_prefactor": 12.8}, {"step": "WCl5* + H* → WCl4* + HCl*", "note": "Its top isn't a converged saddle, but is held where a learned potential's was.", "rev-vdW-DF2": [1.51, -5.0], "r²SCAN+rVV10": [1.68, 2.44, -10.7, -6.0, -2.8], "optB88-vdW": [1.48, 2.29, -9.0, -4.7, -1.6], "RPBE": [1.44, 2.26, -8.7, -4.4, -1.4], "log10_prefactor": 15.4}, {"step": "WCl5* → WCl5(g)", "rev-vdW-DF2": [5.7, 5.7, -41.7, -31.3, -24.0], "r²SCAN+rVV10": [6.14, 6.14, -46.4, -35.2, -27.3], "optB88-vdW": [5.54, 5.54, -40.0, -29.9, -22.8], "RPBE": [3.6, 3.6, -19.3, -12.8, -8.3], "log10_prefactor": 18.8}], "CH3CH(CH3)OH*": [{"step": "CH3CH(CH3)OH* → CH3CH(CH3)O* + H*", "values": "as above"}, {"step": "CH3CH(CH3)OH* → CH3CH(CH3)OH(g)", "rev-vdW-DF2": [1.04, 1.04, 6.1, 7.8, 9.0], "r²SCAN+rVV10": [1.21, 1.21, 4.3, 6.3, 7.8], "optB88-vdW": [1.09, 1.09, 5.5, 7.4, 8.7], "RPBE": [0.25, 0.25, 13.0, 13.1, 13.1], "log10_prefactor": 17.0}, {"step": "CH3CH(CH3)OH* → CH3CH(CH2)OH* + H*", "rev-vdW-DF2": [-0.56, 0.68, 6.2, 7.2, 7.9], "r²SCAN+rVV10": [-0.76, 0.65, 6.4, 7.4, 8.1], "optB88-vdW": [-0.45, 0.77, 5.2, 6.4, 7.2], "RPBE": [-0.25, 0.9, 3.8, 5.2, 6.2], "bonds_at_the_saddle": "C–H 1.46 Å", "log10_prefactor": 13.1}]}, "the_precursor_alone": {"about": "One dose and purge of the precursor on the clean face at 400 °C, in rev-vdW-DF2's simulation.", "gases_given_off_less_taken_up_per_nm2": {"WCl5(g)": -5.9, "WCl4(g)": 4.0, "Cl2(g)": 1.4}, "left_on_each_nm2": {"Cl*": 10}, "doubt": "For its gases to leave at 400 °C, the model's crowding has to weaken their binding: WCl4's by at least 2.8 eV and Cl2's by at least 3.4 eV. On a real face they may stay, or react in another way.", "one_of_its_routes": "WCl5(g) → WCl4(g) + Cl*", "steps": [{"step": "WCl5(g) → WCl5*", "values": "as above"}, {"step": "WCl5* → WCl4* + Cl*, with no saddle by assumption", "values": "as above"}, {"step": "WCl4* → WCl4(g)", "rev-vdW-DF2": [5.45, 5.45, -38.6, -28.6, -21.7], "r²SCAN+rVV10": [5.6, 5.6, -40.1, -29.9, -22.8], "optB88-vdW": [5.3, 5.3, -36.9, -27.3, -20.5], "RPBE": [3.36, 3.36, -16.3, -10.2, -6.0], "log10_prefactor": 19.3}]}, "by_thermodynamics": {"about": "Each reactant's most favourable overall reaction by itself or with the film, whatever its rate, among the calculated solids and this network's gases, by rev-vdW-DF2's free energy at 300 °C.", "WCl5": "none", "CH3CH(CH3)OH": {"reaction": "3.362 W(s) + CH3CH(CH3)OH(g) → 0.02128 W17O47(s) + 3 WC(s) + 4 H2(g)", "electronic energy, and free energy at 200, 300 and 400 °C with each gas at 1 bar, in eV": {"rev-vdW-DF2": [-1.14, -3.4, -3.68, -3.97], "r²SCAN+rVV10": [-0.8, -3.05, -3.33, -3.62], "optB88-vdW": [-1.2, -3.46, -3.74, -4.03], "RPBE": [0.18, -2.07, -2.36, -2.65]}, "agreement": "The functionals agree on the sign at 300 °C, where they differ by up to 1.38 eV, or 42% of its mean size."}}, "decomposition_in_the_gas": {"method": "Single points in Gaussian bases in our DFT code, on PBE0-D3(BJ) structures, for the single steps that a search with the learned potential OrbMol-v2 found likeliest. Saddles have transition-state theory's rates, and bonds that break without one a ceiling, from rejoining at every collision. The rates are for 10 Pa of the vapour in 100 Pa of N2, and are forward ones alone, so less is lost where the products rejoin. Surfaces, chains and routes of several steps aren't counted, and can be far faster. Against 5 measured rates of silanes' and aluminium alkyls' eliminations at high pressure, the rates were off by a mean factor of 18.1 in ωB97M-V, 19.8 in PBE0-D3(BJ) and 86.0 in r²SCAN-D4. As free-energy barriers, in ωB97M-V, 8 differences between them of over 0.2 eV (0.68 on average) were 29% off, and 100% had the right sign. So ωB97M-V missed our pass mark (tenfold, with differences under 50% off and 85% right in sign). No transition metal's rate was checked, nor the slowing at low pressure. These rates aren't in the simulation.", "WCl5": {"fastest_at_400_°C": "WCl5 → WCl4 + Cl", "log10 of a ceiling on the calculated channels' forward rate per second at 200, 300 and 400 °C": {"ωB97M-V": [-11.3, -6.5, -3.4], "PBE0-D3(BJ)": [-12.7, -7.7, -4.2], "r²SCAN-D4": [-14.1, -8.8, -5.2], "ωB97M(2)": [-12.9, -7.8, -4.4], "CCSD(T)": [-11.7, -6.9, -3.6]}}, "CH3CH(CH3)OH": {"fastest_at_400_°C": "CH3CH(CH3)OH → CH3CHCH2 + H2O", "log10 of the calculated channels' forward rate per second at 200, 300 and 400 °C": {"ωB97M-V": [-16.1, -10.9, -7.3], "PBE0-D3(BJ)": [-15.7, -10.5, -6.9], "r²SCAN-D4": [-14.0, -9.2, -5.6], "ωB97M(2)": [-16.6, -11.3, -7.6], "CCSD(T)": [-16.9, -11.6, -7.8]}}}}, "simulated_growth": {"about": "Simulated every 25 °C. Growth is the metal's atoms a nm² in the last cycle, and counts from 0.15. It's unlimited, as in chemical vapour deposition, if it's over 30 or if a dose of the precursor by itself still deposits over a quarter as much after 200 to 1,900 s of it, on the shared steps, which lack any traps or routes that this cycle's add. That deposit may then still be changing, by tenfold or more. What one reactant deposits otherwise is named at about that share, and etching is a net loss of the metal. Such rates assume an endless supply of gas. Self-limited growth needn't be saturated, since the cycle may clear the residues that stop a reactant by itself. A window is where growth is self-limited, the metal's share of the deposit is within 9 at.% of the film's, the precursor doesn't go on depositing with its residues, and no foreign solid is named. One is named only if it's favoured at the end of every dose (in unlimited growth, of the precursor's), among the elements and the incomplete set of compounds, nearly all binary, that were calculated. The face also has to hold over one atom a nm² of each of its foreign elements, even if only in whole ligands, so a solid may be favoured within a window too. Of several, the one that gains most for each of its atoms is named, though another may be more stable. All four functionals put every checked deposition from a halide, a carbonyl or RuO4 too far uphill, by about half of its enthalpy's mean size, so a lack of growth, or etching, may be false even where they agree.", "doubt": "WCl4 leaves as fast as its vapour pressure in the model allows at 125 °C in rev-vdW-DF2; 75 °C in r²SCAN+rVV10; 150 °C in optB88-vdW. That rate is an upper bound, and the pressure can be several powers of ten off, so any etching, onset or end of growth there is unsure. Up to 400 °C the film is etched as WCl4 in only some functionals (375 to 400 °C in RPBE), so that may be their error.", "rev-vdW-DF2": {"outcomes": {"50 to 125 °C": "no growth of W", "150 to 175 °C": "no growth of W, with solid WCl4 favoured", "200 to 275 °C": "no growth of W, with solid WCl3 favoured", "300 to 500 °C": "no growth of W", "525 to 650 °C": "no growth of W, with solid WC favoured"}, "°C": [100, 150, 200, 250, 300, 350, 400], "W in a cycle": [0, 0, 0, 0, 0, 0, 0], "W from the precursor alone": [0, 0, 0, 0, 0, 0, 0], "still_changing_in_the_last_cycle": "625 °C", "at_400_°C_where_the_cycles_give_no_growth": {"left_on_each_nm2": {"Cl*": 10}}}, "r²SCAN+rVV10": {"outcomes": {"50 to 100 °C": "no growth of W", "125 °C": "no growth of W, with solid WCl4 favoured", "150 to 250 °C": "no growth of W, with solid WCl3 favoured", "275 to 350 °C": "no growth of W, with solid WCl2 favoured", "375 to 550 °C": "no growth of W", "575 to 650 °C": "no growth of W, with solid WC favoured"}, "°C": [100, 150, 200, 250, 300, 350, 400], "W in a cycle": [0, 0, 0, 0, 0, 0, 0], "W from the precursor alone": [0, 0, 0, 0, 0, 0, 0], "still_changing_in_the_last_cycle": "600 °C", "at_400_°C_where_the_cycles_give_no_growth": {"left_on_each_nm2": {"Cl*": 10}}}, "optB88-vdW": {"outcomes": {"50 to 150 °C": "no growth of W", "175 °C": "no growth of W, with solid WCl2 favoured", "200 to 325 °C": "no growth of W, with solid WCl3 favoured", "350 to 450 °C": "no growth of W", "475 °C": "etching", "500 °C": "no growth of W", "525 to 625 °C": "no growth of W, with solid WC favoured", "650 °C": "no growth of W, with solid C favoured"}, "°C": [100, 150, 200, 250, 300, 350, 400], "W in a cycle": [0, 0, 0, 0, 0, 0, 0], "W from the precursor alone": [0.0057, 0.015, 0, 0, 0, 0, 0], "at_400_°C_where_the_cycles_give_no_growth": {"left_on_each_nm2": {"Cl*": 10}}}, "RPBE": {"outcomes": {"50 to 350 °C": "no growth of W", "375 to 500 °C": "etching", "525 to 650 °C": "etching, with solid WC favoured"}, "°C": [100, 150, 200, 250, 300, 350, 400], "W in a cycle": [0, 0, 0, 0, 0, -0.12, -0.49], "W from the precursor alone": [0, 0, 0, 0, 0, -0.014, -0.4], "at_350_°C_where_the_cycles_give_no_growth": {"left_on_each_nm2": {"Cl*": 8.6}}}, "rev-vdW-DF2, if every adsorbate crowds every other": {"50 to 125 °C": "no growth of W", "150 to 175 °C": "no growth of W, with solid WCl4 favoured", "200 to 275 °C": "no growth of W, with solid WCl3 favoured", "300 to 575 °C": "no growth of W", "600 to 650 °C": "no growth of W, with solid WC favoured"}, "rev-vdW-DF2, if a metal atom can join or leave the film with one halogen, as at a kink": {"50 to 125 °C": "no growth of W", "150 to 175 °C": "no growth of W, with solid WCl4 favoured", "200 to 275 °C": "no growth of W, with solid WCl3 favoured", "300 to 500 °C": "no growth of W", "525 to 650 °C": "no growth of W, with solid WC favoured"}}, "one_simulated_cycle": {"about": "Cycle 3 of rev-vdW-DF2's simulation at 400 °C, on each nm². Only the largest amounts are given.", "doses": [{"dose": "WCl5", "gases_given_off_less_taken_up": {"WCl4(g)": 2.8, "WCl5(g)": -2.8, "Cl2(g)": 1.4}, "left_after_its_purge": {"Cl*": 10}}, {"dose": "CH3CH(CH3)OH", "gases_given_off_less_taken_up": {}, "left_after_its_purge": {"Cl*": 10}}]}, "simulated_window_up_to_400_°C": {"rev-vdW-DF2": "none", "r²SCAN+rVV10": "none", "optB88-vdW": "none", "RPBE": "none", "agreement": "No functional has one.", "rev-vdW-DF2, if every adsorbate crowds every other": "none", "rev-vdW-DF2, if a metal atom can join or leave the film with one halogen, as at a kink": "none"}}